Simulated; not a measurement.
{"formula": "Hf2(PO4)2(SO4)", "space_group": "Cc", "property": "surface energy and band edges", "of": {"face": "(1 0 -1)", "terminations": ["HfO, with O at 0.13 Å, O at 0.40 Å and P at 0.68 Å beneath it as cut", "HfO, with O at 0.10 Å, O at 0.41 Å and S at 0.67 Å beneath it as cut"]}, "method": {"name": "r²SCAN on a slab", "program": "dft"}, "notes": ["The cut breaks 7.1 Hf–O (1.98 to 2.14 Å) bonds per nm², for the two new faces together.", "The slab's two sides differ, so its energy and stress are their means, and any pair of numbers is in the order of the terminations.", "The slab is bare and stoichiometric. A learned potential (PET-OMat) chose its cut.", "The values leave out spin–orbit coupling.", "The remaining notes are on the crystal's structure and ground state.", "The gap in r²SCAN is typically 20 to 30% too narrow, by our tests."], "caution": "Some of these results are doubtful; see the notes after them.", "structure": {"cell": {"a": 15.363, "b": 8.843, "c": 9.178, "beta": 124.27}, "sites": [["Hf", "4a", 0, 0.2397, 0], ["Hf", "4a", 0.2163, 0.2516, 0.6455], ["P", "4a", 0.1081, 0.0335, 0.8229], ["P", "4a", 0.2479, 0.3921, 0.3245], ["S", "4a", 0.4642, 0.1054, 0.8215], ["O", "4a", 0.0383, 0.1346, 0.8528], ["O", "4a", 0.0341, 0.0641, 0.1603], ["O", "4a", 0.0578, 0.3263, 0.4772], ["O", "4a", 0.1481, 0.3238, 0.1642], ["O", "4a", 0.1771, 0.0674, 0.483], ["O", "4a", 0.1761, 0.1324, 0.7888], ["O", "4a", 0.2485, 0.3671, 0.49], ["O", "4a", 0.2497, 0.4378, 0.7953], ["O", "4a", 0.3451, 0.3168, 0.3492], ["O", "4a", 0.3718, 0.1765, 0.804], ["O", "4a", 0.4614, 0.0576, 0.3474], ["O", "4a", 0.4623, 0.1299, 0.6622]], "relaxed_in": "r²SCAN", "starting_structure": "a calculated one from the Materials Project", "slab": {"atoms": 170, "thickness_A": 22.9, "surface_cell": {"a": 8.84, "b": 12.71, "gamma": 90.0}}}, "values": {"mean_surface_energy_J_per_m2": null, "ionisation_energy_eV": null, "electron_affinity_eV": null}, "ground_state": {"method": "r²SCAN", "program": "dft", "energy_above_hull_meV_per_atom": 0, "magnetic_order": "none"}, "notes_on_the_results": {"notes": ["As cut, the slab has an electric field inside, from a polar cut or from charge that passes between its sides, and it wasn't relaxed. Another termination of this face needn't have one. Such a field tilts a slab's levels, and makes its energy depend on its thickness. So its figures are unreliable, and none is given as a value."], "on_the_method": {"known_error": "None applies, since it gives no value."}}, "run_times": {"this_property": ["The learned potential PET-OMat, first guess at the structure, which DFT may not use (34 atoms): 11 s on 4 vCPUs (Intel Xeon).", "The learned potential PET-OMat, screening and relaxations of candidate slabs, 7 runs: from 2.4 min (at most 128 atoms, 1 face) to 23 min (at most 128 atoms, 12 faces) on 16 vCPUs, summing to 47 min.", "r²SCAN single point, 26 runs: from 13 s (34 atoms, 36 k-points) to 19 min (170 atoms, 35 k-points, cell with vacuum) on 16 vCPUs, summing to 1.7 h.", "r²SCAN relaxation in a fixed cell, 3 runs (cell with vacuum): from 2.7 min (68 atoms, 4 k-points, 28 steps) to 3.6 min (102 atoms, 20 k-points, 5 steps) on 16 vCPUs, summing to 9.4 min.", "r²SCAN single point with band energies (102 atoms, 42 k-points, bands at 17 k-points, cell with vacuum): 5.0 min on 16 vCPUs (AMD EPYC).", "r²SCAN single point with band energies (34 atoms, 16 k-points, bands at 1 k-point): 28 s on 4 vCPUs (Intel Xeon).", "HSE06 single point with band energies (34 atoms, 16 k-points, bands at 3 k-points): 83 s on 16 vCPUs (Intel Xeon).", "HSE06 single point (68 atoms, 9 k-points, cell with vacuum): 4.8 min on 16 vCPUs (Intel Xeon).", "Together these used 46 vCPU-hours.", "These runs were for 6 cuts of its faces together."]}}